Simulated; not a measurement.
{"formula": "Ce3GaBr3", "space_group": "Pm-3m", "property": "a calculation that gave no result", "of": {"calculation": "small strains"}, "method": {"name": "small strains, for the crystal as relaxed in r²SCAN+rVV10", "program": "The DFT code for the ground state"}, "notes": ["The remaining notes are on the crystal's structure and ground state.", "r²SCAN leaves the 4f electron of trivalent Ce at the Fermi level, which can make an insulator a metal. A partly filled 4f shell has several states in r²SCAN, and a calculation can end in one that is up to 0.1 eV per atom above the lowest.", "Without a U, r²SCAN+rVV10 can turn an insulating oxide or halide with moments into a metal.", "r²SCAN+rVV10 can give a metal moments that are too large, or that the real one lacks, and can choose the wrong order."], "caution": "The crystal's structure or ground state is in some doubt; see the notes after the results.", "structure": {"cell": {"a": 6.044}, "sites": [["Ce", "3c", 0, 0.5, 0.5], ["Ga", "1b", 0.5, 0.5, 0.5], ["Br", "3d", 0.5, 0, 0]], "relaxed_in": "r²SCAN+rVV10", "starting_structure": "a measured one from the Crystallography Open Database"}, "ground_state": {"method": "r²SCAN+rVV10", "program": "dft", "energy_above_hull_meV_per_atom": 0, "magnetic_order": "antiferromagnetic", "kind_of_order_is_decided_in_this_method": false}, "notes_on_the_results": {"notes": ["A strained cell's electrons did not reach self-consistency.", "The remaining notes are on the crystal's structure and ground state.", "The magnetic order is undecided, since the lowest states are too close to rank with confidence."]}, "run_times": {"this_calculation": ["r²SCAN+rVV10 relaxation in a fixed cell for the elastic constants, with its SCF unconverged, 7 runs (14 atoms, 6×6×6 k-mesh, spin-polarised): 12 to 21 min each on 16 vCPUs (AMD EPYC), summing to 1.8 h."]}}